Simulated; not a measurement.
{"formula": "Cs3Bi3SnS8", "space_group": "R-3m", "property": "effective masses", "method": {"name": "r²SCAN+rVV10 without spin–orbit coupling or phonons, as the bare bands' conductivity masses, averaged over each edge's carriers at 300 K", "program": "The DFT code and BoltzTraP2 26.3.1", "known_error": "In our tests against HSE06 with spin–orbit coupling, r²SCAN's mean masses were 8% off for the electrons of 12 semiconductors and 13% off for the holes of nine, which were mostly too light."}, "notes": ["A carrier's mass is the harmonic mean over directions.", "The distance to the next band is the least at one k-point, among the states within 0.1 eV of the edge.", "Spin–orbit coupling on its heavy atoms can change the masses markedly.", "Coordinates of k are in the reciprocal axes of the conventional cell."], "caution": "The crystal's structure or ground state is in some doubt; see the notes after the results.", "structure": {"cell": {"a": 8.079, "c": 24.745}, "sites": [["Cs", "9d", 0.5, 0, 0.5], ["Bi", "9e", 0.5, 0, 0], ["Sn", "3a", 0, 0, 0], ["S", "6c", 0, 0, 0.2694], ["S", "18h", 0.1534, 0.8466, 0.0597]], "relaxed_in": "r²SCAN+rVV10", "starting_structure": "a calculated one from the Alexandria database"}, "values": {"electron_mass_mₑ": 0.52, "electron_masses_by_direction_mₑ": {"in the ab plane": 0.47, "along c": 0.68}, "electron_density_of_states_mass_mₑ": 0.52, "effective_density_of_conduction_states_at_300_K_per_cm3": 9.3e+18, "conduction_bottom_at": "Γ", "distance_to_the_next_conduction_band_eV": 0.6, "hole_mass_mₑ": 1.6, "hole_masses_by_direction_mₑ": {"in the ab plane": 1.3, "along c": 3.4}, "hole_density_of_states_mass_mₑ": 4.1, "effective_density_of_valence_states_at_300_K_per_cm3": 2.1e+20, "valence_top_at": "zone-boundary point k = (0.5, 0, 0.5)", "distance_to_the_next_valence_band_eV": 0.0}, "ground_state": {"method": "r²SCAN+rVV10", "program": "dft", "energy_above_hull_meV_per_atom": 34, "magnetic_order": "none"}, "notes_on_the_results": {"notes": ["The remaining notes are on the crystal's structure and ground state.", "Spin–orbit coupling narrows the gap in r²SCAN+rVV10 little, if at all. In our tests on such compounds of Pb, Bi or Po, that gap was typically 20 to 30% narrower than HSE06's, which may itself be too wide."]}, "run_times": {"this_property": ["r²SCAN+rVV10 single point with band energies (15 atoms, 25 k-points, bands at 17 k-points): 26 s on 4 vCPUs (Intel Xeon).", "r²SCAN+rVV10 single point with band energies, 5 runs (15 atoms, 25 k-points): from 16 s (bands at 320 k-points) to 76 s (bands at 256 k-points) on 16 vCPUs, summing to 2.9 min.", "BoltzTraP2, band interpolation and Boltzmann transport (15 atoms, 4 bands, 618 irreducible k-points): 7 s on 4 vCPUs (Intel Xeon).", "Together these used 49 vCPU-minutes."]}}